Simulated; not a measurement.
{"formula": "Y4Ga5Si2", "space_group": "P2/m", "property": "optical response and colour of a metal", "method": {"name": "r²SCAN", "program": "dft", "known_error": "In our tests on 21 metals, its reflectance near 633 nm missed the measured one by 4 percentage points in the median, but by 19 to 28 in copper, TiN and AuAl₂, and in an earlier test by 38 in VN."}, "notes": ["The spectrum is that of independent particles, without local fields or spin–orbit coupling. The free electrons' damping isn't calculated, but taken as 0.1 eV. The transitions between bands are smeared by 0.1 eV, and their lifetimes, which would smooth peaks and dips, are left out.", "A reflectance is a flat surface's at normal incidence, and the colour is that of its mirror reflection in daylight. They and ε are means over polarisations. The film is free-standing and has that mean ε, and the sunlight is AM1.5G. The sphere is far smaller than the wavelength, and a value for a range is a mean over photon energy.", "The lowest plasmon is taken as the first energy at which ε₁ rises through zero with an ε₂ under 2, or under 5 if that zero is sharp. The strongest peak of energy loss can lie far higher. Over 8 eV ε₁ often grazes zero, so the plasmon can be many eV wide, and another zero could have counted. Its energy hasn't been tested against measurement."], "values": {"unscreened_plasma_energy_of_free_electrons_eV": 3.74, "least_unscreened_plasma_energy_over_polarisations_eV": 3.57, "polarisation_of_plasmon_and_onset": "in the direction in which the crystal conducts best", "lowest_plasmon_eV": 14.3, "interband_onset_eV": null, "reflectance_percent": {"450 nm": 51, "550 nm": 49, "633 nm": 51, "650 nm": 51}, "permittivity_at_633_nm": {"ε1": 1.7, "ε2": 18}, "interband_ε2": {"0.5 eV": 57, "0.75 eV": 42, "1 eV": 31, "1.25 eV": 24, "1.5 eV": 16, "2 eV": 18, "3 eV": 15, "5 eV": 8.7}, "colour_CIELAB": {"L*": 76, "a*": 2, "b*": -1, "C*": 2}, "sunlight_absorbed_by_an_opaque_piece_percent": 44, "daylight_through_a_10_nm_film_percent": 26, "width_of_hyperbolic_range_eV": 0.0, "absorption_of_a_small_sphere_in_water_um2_per_um3": {"400 to 700 nm": 14, "700 to 1350 nm": 6.6}, "mean_interband_ε2_from_800_to_2500_nm": 33}, "structure": {"cell": {"a": 6.894, "b": 4.251, "c": 7.885, "beta": 89.66}, "sites": [["Y", "2m", 0.2538, 0, 0.6127], ["Y", "2m", 0.2791, 0, 0.1368], ["Ga", "1b", 0, 0.5, 0], ["Ga", "2n", 0.0614, 0.5, 0.3453], ["Ga", "2n", 0.3735, 0.5, 0.8808], ["Si", "2n", 0.419, 0.5, 0.3715]], "relaxed_in": "r²SCAN", "starting_structure": "a calculated one from the Alexandria database"}, "ground_state": {"method": "r²SCAN", "program": "dft", "energy_above_hull_meV_per_atom": 76, "magnetic_order": "none"}, "notes_on_the_results": {"notes": ["The free electrons' plasma energy is 3.74 eV (4.0 at 19° from a, 3.6 at 19° from c and 3.6 along b). The plasmon is given for light polarised in the direction in which the crystal conducts best. That polarisation's ε₁ first rises through zero at 1.53 eV, but with an ε₂ of 15 that is too damped to count as a plasmon. The lowest zero that is sharp, or has little loss, is the plasmon at 14.30 eV.", "For light polarised in the direction in which the crystal conducts best, the ε₂ of the transitions between bands is already over 1 at 0.3 eV, the lowest energy that is looked at, so no onset is given. A clear window, in which it stays under 1 just above the plasmon, is looked for only where the plasmon lies under 5 eV.", "At 633 nm, by axis, ε is −6.3 + 20i nearly perpendicular to the ab plane, 5.4 + 16i along b and 6.0 + 19i at 10° from a. Depending on the polarisation, the reflectance runs from 45 to 61%, a contrast of 15 points by the unrounded values.", "The absorption of a small sphere of it in water has no strong, clear peak between 0.5 and 5 eV, but rises to 60 μm² per μm³ by 5 eV. The sphere's plasmon needs ε₁ near −3.5 and a small ε₂.", "From 1.17 eV to 4.52 eV, ε₁ is negative for one polarisation and positive for another. But to count as hyperbolic it has to be larger in size than ε₂ in both, and no such range is 0.05 eV wide. Within that stretch it comes nearest at 1.48 eV, where ε is −11 + 24i at 16° from c and 5.0 + 11i along b."]}, "run_times": {"this_property": ["r²SCAN single point with independent-particle optics (11 atoms, 240 k-points, 60-point k-mesh for the optics, 146 bands, k·p interpolation between the k-points): 35 s on 16 vCPUs (AMD EPYC)."]}}